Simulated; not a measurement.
{"material": "amorphous SiO₂/largely crystalline HfO₂ with an oxide layer of 75% Ge and 25% In", "family": "dipole layers between amorphous silica and largely crystalline hafnia", "design": {"dopant": "In", "codopant": "Ge", "share": 75}, "added_cations_1e14_per_cm2": {"Ge": 5.44, "In": 1.81}, "method": "Learned potentials made this structure. NEP89 quenched the two films, and PET-MAD relaxed them, and then, with every mass set to 25 u, melted the middle of the stack at 5000 K, held it at 3200 K for 4.5 ps, cooled it to 1400 K in 9 ps and then to 100 K, and relaxed it. r²SCAN at 500 eV (PAW, Γ point, dipole correction) then relaxed it for up to 12 steps, towards 0.12 eV/Å. Atoms tagged 0 stayed where the potentials put them, and those tagged 2 moved as one body. The undoped stacks' and crystalline oxides' values were calculated beforehand in the DFT code, with the same PAW files. A threshold shift is the vacuum step of a blank, which is the same stack with a layer of HfO₂, less this stack's.", "check_against_measurements": "This method missed its check: for six elements, differences between mean shifts were 0.32 V off, where 0.25 was allowed and predicting no change gives 0.44. That supports a large change's direction, and not its size. The other quantities are unchecked. No measured shift was compared for Ge. No measured shift was compared for In.", "limits": "There is no silicon channel, gate metal or fixed charge, and the layer was put at the interface by hand. The potentials have no explicit long-range electrostatics. PET-MAD's energies favour large dipoles more than r²SCAN's do, so it probably exaggerates differences between layers. The slab's free faces can set its gap. The melt's height is fixed by an assumed volume for each oxide, which the added thickness mostly repeats.", "note": "This is one small glass. Its step scatters from glass to glass by 0.6 to 1.2 V, depending on the layer, so only the mean of many is a prediction. A state's shares are as the DFT code divides it among the atoms, and another division would give other shares.", "zero_of_the_shifts": "The blank only adds HfO₂ to HfO₂, which should shift nothing, yet its vacuum step lies 0.26 ± 0.05 V from that of the stack with no layer, for an unknown cause. So the zero of these shifts is unsure by about that much, and those from the blank were mostly more negative than the measured ones. This layer's mean shift is negative from the blank and positive from the stack with no layer, so the calculation doesn't show which way it moves a threshold.", "threshold_shift_of_all_cells_V": {"mean": -0.107, "standard_error": 0.071, "cells": 124, "mean_from_the_stack_with_no_layer": 0.168}, "r2SCAN": {"vacuum_step_hafnia_less_silica_eV": -1.96, "slab_gap_eV": 3.454, "highest_filled_state_shares": {"Si": 0.02, "O": 0.96, "Hf": 0.02, "Ge": 0.0, "In": 0.0}, "lowest_empty_state_shares": {"Si": 0.0, "O": 0.53, "Hf": 0.34, "Ge": 0.07, "In": 0.06}, "threshold_shift_V": 0.417, "largest_force_left_eV_per_angstrom": 0.092, "dopants": {"Ge": {"effective_coordination_number": 3.96, "oxygen_bond_angstrom": 1.748, "share_of_its_oxygens_on_Si": 0.36, "share_of_its_oxygens_on_Hf": 0.5}, "In": {"effective_coordination_number": 3.92, "oxygen_bond_angstrom": 2.064, "share_of_its_oxygens_on_Si": 0.0, "share_of_its_oxygens_on_Hf": 0.88}}, "Si_O_Si_bridges": 41, "oxygens_on_one_Si": 14, "O_O_bonds": 0}, "structure_from_the_learned_potentials": {"cell_angstrom": [10.5, 10.5, 29.0], "elements": "Si O Si Si Si O O O O Si O O Si O O O O O Si O O Si O O Si Si O Si O Si O O O O Si O O Si O Si O O O Si Si O Si Si Si O Si O O O Si O O O O O O O O Si O O O O O Si O O Hf O Hf O O O O O O Hf O O O Hf Hf O Hf O O Hf Hf Hf O O Hf O Hf O O Hf Hf Hf O Hf O O O Hf O O Hf Hf Hf O O O O O O Hf O O Hf O O O O O O O O O O Hf O O Hf Hf O O O O Ge Ge O In Ge O O Ge O O Ge In O O O O Ge O O O O O O", "tags": "00001001110001000001110011011001110110111000011011000011100110111100100022121212221221212222211121112112212222112212212112211122222111111211111111111111111111111111111", "positions_angstrom": [[8.664, 9.329, 6.248], [10.185, 8.838, 6.187], [7.684, 6.596, 6.101], [7.259, 2.282, 8.527], [8.892, 8.175, 11.114], [2.057, 10.131, 6.169], [5.978, 1.662, 7.733], [3.084, 4.986, 11.123], [5.484, 5.358, 10.397], [2.868, 2.433, 9.057], [9.453, 3.037, 5.254], [3.985, 9.291, 7.644], [4.941, 5.082, 6.274], [10.4, 0.267, 9.55], [10.035, 4.465, 7.503], [1.264, 8.725, 8.232], [8.048, 9.364, 7.768], [1.68, 3.224, 8.3], [7.469, 8.053, 8.567], [4.591, 6.612, 12.478], [3.797, 7.323, 9.857], [3.881, 1.58, 13.381], [6.226, 5.941, 5.758], [8.746, 0.332, 5.637], [5.388, 4.369, 9.142], [4.198, 6.165, 10.955], [8.416, 2.32, 7.411], [9.454, 1.367, 10.311], [4.292, 3.186, 9.207], [5.539, 1.998, 6.187], [4.389, 0.881, 5.917], [1.022, 9.45, 13.288], [10.064, 8.197, 10.021], [7.903, 1.374, 9.743], [3.386, 0.126, 6.958], [2.417, 2.362, 10.626], [0.495, 5.182, 9.901], [2.026, 5.938, 6.121], [9.643, 1.364, 11.954], [4.741, 9.907, 11.661], [6.867, 3.745, 9.035], [6.88, 1.986, 5.264], [7.811, 8.13, 5.499], [4.512, 8.522, 8.945], [0.859, 4.606, 8.417], [9.985, 2.866, 10.022], [6.589, 1.658, 14.784], [1.22, 8.806, 6.611], [2.608, 3.552, 11.724], [8.907, 4.576, 12.083], [9.922, 4.499, 5.874], [8.8, 5.603, 5.479], [1.813, 5.718, 7.722], [5.887, 7.891, 8.426], [2.008, 8.717, 12.265], [9.22, 10.032, 14.402], [6.061, 9.265, 12.352], [4.932, 5.23, 7.877], [3.539, 5.602, 5.656], [1.765, 9.285, 10.754], [0.034, 1.521, 15.842], [0.9, 5.006, 5.358], [4.748, 9.702, 10.064], [0.642, 9.303, 9.609], [7.642, 7.804, 10.159], [3.568, 9.161, 12.506], [4.967, 3.49, 5.963], [1.839, 7.519, 5.868], [4.539, 0.963, 12.026], [8.409, 1.913, 5.84], [7.998, 6.759, 7.715], [3.024, 1.074, 8.202], [6.145, 5.344, 22.22], [7.257, 3.594, 21.93], [5.857, 7.84, 13.66], [9.978, 0.092, 21.732], [8.673, 8.566, 19.691], [7.587, 1.845, 23.744], [8.521, 9.635, 11.671], [4.778, 1.842, 23.696], [9.977, 3.587, 21.728], [3.481, 0.091, 23.319], [0.679, 8.964, 20.006], [2.009, 0.091, 21.927], [7.258, 0.096, 21.93], [9.778, 10.49, 19.674], [0.893, 1.841, 22.209], [6.16, 5.514, 20.088], [0.895, 8.841, 22.212], [2.336, 8.842, 23.742], [2.336, 1.844, 23.735], [8.733, 3.592, 23.317], [0.895, 5.34, 22.21], [9.15, 2.015, 17.134], [3.266, 0.982, 18.768], [6.477, 8.873, 15.391], [6.146, 8.846, 22.218], [4.197, 7.617, 14.856], [8.39, 9.382, 16.151], [6.39, 3.238, 15.131], [4.729, 0.094, 21.736], [4.637, 8.404, 16.677], [10.252, 7.162, 19.629], [8.732, 0.094, 23.319], [7.589, 5.343, 23.746], [9.53, 3.94, 19.482], [10.03, 1.842, 23.688], [4.779, 5.343, 23.695], [2.007, 7.091, 21.928], [6.142, 1.845, 22.219], [7.155, 6.408, 13.695], [0.306, 3.293, 18.08], [3.481, 7.091, 23.32], [3.479, 3.591, 23.319], [5.228, 3.873, 19.477], [9.976, 7.09, 21.728], [4.779, 8.841, 23.692], [9.138, 10.448, 17.716], [2.336, 5.341, 23.741], [8.196, 7.631, 17.16], [5.088, 10.287, 17.549], [8.735, 7.092, 23.32], [7.589, 8.848, 23.746], [0.756, 1.499, 20.126], [4.969, 0.141, 19.66], [2.855, 7.931, 17.441], [4.728, 7.092, 21.735], [10.031, 5.34, 23.685], [4.728, 3.592, 21.737], [2.008, 3.593, 21.924], [10.031, 8.837, 23.688], [1.659, 6.571, 15.312], [5.652, 7.284, 17.826], [6.006, 8.966, 20.019], [0.519, 5.278, 20.117], [7.055, 7.276, 19.204], [8.643, 5.871, 19.272], [7.257, 7.095, 21.936], [1.082, 0.07, 14.919], [3.025, 6.194, 14.01], [5.837, 1.86, 19.975], [7.5, 1.046, 16.029], [8.852, 1.938, 19.262], [3.773, 2.539, 16.616], [1.338, 7.63, 16.637], [3.717, 0.861, 17.012], [2.448, 1.142, 13.908], [2.002, 2.726, 19.049], [8.67, 0.3, 12.934], [0.27, 6.695, 17.693], [5.693, 4.173, 17.595], [8.76, 5.871, 13.274], [3.658, 3.154, 12.907], [1.124, 3.865, 12.333], [4.986, 3.789, 16.069], [9.036, 5.775, 16.675], [2.79, 10.241, 16.12], [3.372, 4.113, 19.292], [8.538, 3.94, 17.487], [5.004, 1.207, 14.573], [10.322, 4.151, 11.162], [4.074, 4.889, 15.145], [7.332, 1.331, 13.39], [0.308, 8.973, 16.136], [9.33, 7.232, 12.327], [9.566, 5.504, 14.747], [1.983, 7.13, 12.542]]}, "structure_after_r2SCAN": {"cell_angstrom": [10.5, 10.5, 29.0], "elements": "Si O Si Si Si O O O O Si O O Si O O O O O Si O O Si O O Si Si O Si O Si O O O O Si O O Si O Si O O O Si Si O Si Si Si O Si O O O Si O O O O O O O O Si O O O O O Si O O Hf O Hf O O O O O O Hf O O O Hf Hf O Hf O O Hf Hf Hf O O Hf O Hf O O Hf Hf Hf O Hf O O O Hf O O Hf Hf Hf O O O O O O Hf O O Hf O O O O O O O O O O Hf O O Hf Hf O O O O Ge Ge O In Ge O O Ge O O Ge In O O O O Ge O O O O O O", "tags": "00001001110001000001110011011001110110111000011011000011100110111100100022121212221221212222211121112112212222112212212112211122222111111211111111111111111111111111111", "positions_angstrom": [[8.664, 9.329, 6.248], [10.185, 8.838, 6.187], [7.684, 6.596, 6.101], [7.259, 2.282, 8.527], [8.872, 8.254, 11.134], [2.057, 10.131, 6.169], [5.978, 1.662, 7.733], [2.978, 5.031, 11.098], [5.416, 5.355, 10.407], [2.856, 2.431, 9.06], [9.453, 3.037, 5.254], [3.985, 9.291, 7.644], [4.941, 5.082, 6.274], [10.363, 0.308, 9.496], [10.035, 4.465, 7.503], [1.264, 8.725, 8.232], [8.048, 9.364, 7.768], [1.68, 3.224, 8.3], [7.469, 8.053, 8.567], [4.466, 6.678, 12.419], [3.75, 7.331, 9.804], [3.705, 1.613, 13.263], [6.226, 5.941, 5.758], [8.746, 0.332, 5.637], [5.371, 4.365, 9.146], [4.119, 6.179, 10.908], [8.416, 2.32, 7.411], [9.425, 1.397, 10.277], [4.277, 3.179, 9.231], [5.539, 1.998, 6.187], [4.389, 0.881, 5.917], [0.869, 9.52, 13.138], [10.169, 8.262, 10.192], [7.868, 1.375, 9.743], [3.386, 0.126, 6.958], [2.342, 2.388, 10.614], [0.465, 5.211, 9.879], [2.026, 5.938, 6.121], [9.55, 1.424, 11.928], [4.689, 9.964, 11.637], [6.853, 3.744, 9.042], [6.88, 1.986, 5.264], [7.811, 8.13, 5.499], [4.512, 8.522, 8.945], [0.859, 4.606, 8.417], [9.932, 2.904, 9.988], [6.348, 1.752, 14.625], [1.22, 8.806, 6.611], [2.498, 3.598, 11.691], [8.792, 4.7, 11.967], [9.922, 4.499, 5.874], [8.8, 5.603, 5.479], [1.813, 5.718, 7.722], [5.887, 7.891, 8.426], [1.942, 8.854, 12.154], [8.99, 10.137, 14.251], [6.002, 9.351, 12.368], [4.932, 5.23, 7.877], [3.539, 5.602, 5.656], [1.848, 9.503, 10.659], [-0.218, 1.67, 15.66], [0.9, 5.006, 5.358], [4.761, 9.692, 10.06], [0.656, 9.373, 9.587], [7.711, 7.768, 10.131], [3.508, 9.238, 12.502], [4.967, 3.49, 5.963], [1.839, 7.519, 5.868], [4.436, 1.026, 11.93], [8.409, 1.913, 5.84], [7.998, 6.759, 7.715], [3.024, 1.074, 8.202], [5.729, 5.59, 22.039], [6.841, 3.84, 21.749], [5.685, 7.896, 13.625], [9.562, 0.337, 21.551], [8.294, 8.818, 19.533], [7.172, 2.09, 23.563], [8.397, 9.743, 11.513], [4.363, 2.087, 23.515], [9.561, 3.832, 21.547], [3.065, 0.337, 23.138], [0.305, 9.186, 19.834], [1.593, 0.336, 21.746], [6.843, 0.342, 21.749], [9.397, 10.708, 19.506], [0.478, 2.087, 22.028], [5.76, 5.742, 19.913], [0.479, 9.087, 22.03], [1.921, 9.088, 23.56], [1.92, 2.09, 23.554], [8.317, 3.837, 23.136], [0.479, 5.586, 22.029], [8.902, 2.225, 16.944], [2.892, 1.161, 18.526], [6.243, 9.004, 15.292], [5.73, 9.091, 22.037], [3.974, 7.708, 14.754], [8.157, 9.558, 16.014], [6.093, 3.328, 14.936], [4.313, 0.34, 21.555], [4.332, 8.592, 16.521], [9.877, 7.389, 19.44], [8.316, 0.339, 23.138], [7.174, 5.588, 23.565], [9.178, 4.144, 19.295], [9.615, 2.088, 23.507], [4.364, 5.588, 23.513], [1.591, 7.337, 21.747], [5.727, 2.09, 22.038], [6.978, 6.442, 13.711], [-0.036, 3.486, 17.874], [3.066, 7.336, 23.139], [3.063, 3.837, 23.138], [4.854, 4.089, 19.298], [9.56, 7.336, 21.547], [4.363, 9.087, 23.51], [8.912, 10.669, 17.538], [1.92, 5.587, 23.559], [7.94, 7.829, 17.05], [4.798, 10.494, 17.387], [8.319, 7.337, 23.138], [7.173, 9.093, 23.564], [0.39, 1.753, 19.949], [4.572, 0.358, 19.482], [2.567, 8.074, 17.288], [4.312, 7.337, 21.554], [9.615, 5.585, 23.504], [4.312, 3.837, 21.555], [1.592, 3.839, 21.742], [9.615, 9.082, 23.506], [1.389, 6.762, 15.117], [5.352, 7.468, 17.66], [5.609, 9.196, 19.853], [0.139, 5.511, 19.939], [6.689, 7.49, 19.076], [8.269, 6.081, 19.125], [6.841, 7.341, 21.754], [0.816, 0.198, 14.734], [2.785, 6.321, 13.868], [5.423, 2.084, 19.806], [7.266, 1.176, 15.861], [8.492, 2.146, 19.08], [3.444, 2.678, 16.348], [1.057, 7.772, 16.478], [3.429, 1.018, 16.788], [2.243, 1.211, 13.725], [1.661, 2.909, 18.823], [8.428, 0.401, 12.789], [-0.029, 6.859, 17.532], [5.376, 4.257, 17.421], [8.578, 5.923, 13.224], [3.557, 3.202, 12.859], [1.014, 3.92, 12.303], [4.702, 3.892, 15.878], [8.705, 5.961, 16.536], [2.522, 10.347, 15.932], [3.009, 4.32, 19.057], [8.19, 4.13, 17.35], [4.789, 1.209, 14.482], [10.227, 4.209, 11.113], [3.798, 5.015, 14.985], [7.113, 1.466, 13.229], [0.038, 9.129, 15.984], [9.155, 7.383, 12.447], [9.346, 5.452, 14.688], [1.866, 7.259, 12.334]]}, "run_times": ["melt and quench of 2 cells with the learned potential PET-MAD, 64 runs (167 atoms): 2,345 to 8,513 s each on 4 vCPUs (AMD EPYC, Intel Xeon).", "r²SCAN relaxation, 126 runs (167 atoms): 116 to 744 s each on 16 vCPUs (AMD EPYC, Intel Xeon).", "HSE06 single point, 4 runs (167 atoms): 436 to 985 s each on 16 vCPUs (AMD EPYC, Intel Xeon).", "r²SCAN relaxation (167 atoms): 988 s on 16 vCPUs (Intel Xeon)."]}